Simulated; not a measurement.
{"formula": "Zr2Pd3Cu2", "space_group": "C2/m", "property": "relaxed structure and formation energy", "method": {"name": "r²SCAN", "program": "dft", "known_error": "On alloys and other crystals with few anions or none in our tests, it missed measured formation enthalpies by 0.05 eV per atom and volumes by 1.5% on average. Its competing phases and elements may have used any of our builds. Put on one zero, their energies agreed within 0.13 meV per atom in nine of ten, but about one magnetic run in fifty ended in another state."}, "notes": ["A learned potential took the relaxation's first steps, and DFT finished it. No distortion of lower symmetry was looked for, except any that an order of spins or orbitals brings, so the crystal may be unstable against one.", "The hull is built from a list of measured and predicted phases of these elements, in the same method. Most of those were relaxed by a learned potential and then loosely by DFT, which in a few left the potential's cell as it was.", "In our tests the cohesive energies of 22 transition metals missed by 0.4 eV per atom on average, and a compound carries its elements' errors in proportion.", "The states at the Fermi level are averaged over about 0.1 eV.", "A label such as Pd1 counts that element's sites, in the structure's order.", "The formation energy is relative to ω-Zr (lower in r²SCAN than its usual form), fcc Pd (ferromagnetic in r²SCAN, unlike the real metal; the moments lower that metal by about 10 meV per Pd atom) and fcc Cu.", "Our list of phases has no other structure of this formula, so none was compared."], "values": {"formation_energy_eV_per_atom": -0.54, "energy_above_hull_meV_per_atom": 54, "cohesive_energy_eV_per_atom": 5.04, "band_gap_eV": 0.0, "states_at_fermi_level_per_eV_per_atom": 0.42, "unenhanced_sommerfeld_coefficient_mJ_per_K2_per_mol_of_atoms": 0.98, "density_g_per_cm3": 9.46, "volume_Å3_per_atom": 15.76, "magnetic_order": "none", "dimensions_of_bonding": 3, "is_polar": false, "nearest_neighbours_Å": {"Cu–Cu": 2.67, "Pd–Cu": 2.69, "Zr–Pd": 2.73}, "neighbours": {"Zr": "6 Pd at 2.73 to 2.86 Å, 5 Cu (2 at 2.77, 1 at 2.80 and 2 at 2.90 Å) and 1 Zr at 3.16 Å [cuboctahedron]", "Pd1": "4 Zr at 2.73 Å, 6 Pd (4 at 2.84 and 2 at 2.90 Å) and 2 Cu at 2.88 Å [cuboctahedron]", "Pd2": "3 Cu (2 at 2.69 and 1 at 2.85 Å), 4 Zr (2 at 2.75, 1 at 2.79 and 1 at 2.86 Å) and 5 Pd (2 at 2.84, 1 at 2.90 and 2 at 2.95 Å) [cuboctahedron]", "Cu": "3 Cu (1 at 2.67 and 2 at 2.93 Å), 4 Pd (2 at 2.69, 1 at 2.85 and 1 at 2.88 Å) and 5 Zr (2 at 2.77, 1 at 2.80 and 2 at 2.90 Å) [cuboctahedron]"}, "lowest_mixture_of_other_formulas": [{"formula": "Zr2Pd3Cu", "space_group": "P4mm", "share_of_atoms": 0.686, "formation_energy_eV_per_atom": -0.667, "structure_is_from": "OQMD"}, {"formula": "ZrPdCu4", "space_group": "F-43m", "share_of_atoms": 0.257, "formation_energy_eV_per_atom": -0.342, "structure_is_from": "OQMD"}, {"formula": "ZrPd3", "space_group": "P6_3/mmc", "share_of_atoms": 0.057, "formation_energy_eV_per_atom": -0.847, "structure_is_from": "the Materials Project"}], "energy_above_that_mixture_meV_per_atom": 54}, "structure": {"cell": {"a": 9.053, "b": 3.879, "c": 6.303, "beta": 94.46}, "sites": [["Zr", "4i", 0.4158, 0, 0.2708], ["Pd", "2a", 0, 0, 0], ["Pd", "4i", 0.292, 0, 0.8391], ["Cu", "4i", 0.1352, 0, 0.4292]], "relaxed_in": "r²SCAN", "before_relaxation": {"source": "a calculated one from the Alexandria database", "space_group": "C2/m", "cell": {"a": 9.148, "b": 3.936, "c": 6.334, "beta": 94.54}, "sites": [["Zr", "4i", 0.4161, 0, 0.2709], ["Pd", "2a", 0, 0, 0], ["Pd", "4i", 0.2918, 0, 0.8398], ["Cu", "4i", 0.1349, 0, 0.4283]]}}, "notes_on_the_results": {"notes": ["No lower state came from starting with parallel or opposed spins."]}, "run_times": {"relaxation_and_ground_state": ["The learned potential PET-MAD, first guess at the structure, which DFT may not use (7 atoms): 10 s on 4 vCPUs (Intel Xeon).", "r²SCAN single point, 8 runs (7 atoms): from 11 s (288 k-points, light settings) to 34 s (288 k-points, spin-polarised, light settings) on 4 vCPUs (AMD EPYC), summing to 2.5 min.", "r²SCAN single point, 5 runs: from 9 s (7 atoms, 810 k-points) to 20 s (14 atoms, 150 k-points, spin-polarised, light settings) on 16 vCPUs (AMD EPYC), summing to 70 s.", "r²SCAN relaxation, 2 runs (7 atoms): 12 s (360 k-points, 6 steps) and 18 s (810 k-points, 5 steps) on 16 vCPUs (AMD EPYC).", "r²SCAN single point with band energies (7 atoms, 400 k-points, bands at 546 k-points): 15 s on 16 vCPUs (AMD EPYC).", "Together these used 41 vCPU-minutes."]}}